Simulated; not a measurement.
{"formula": "Cs2Sn2Se5", "space_group": "C2/c", "property": "relaxed structure and formation energy", "method": {"name": "r²SCAN+rVV10", "program": "dft"}, "notes": ["A learned potential took the relaxation's first steps, and DFT finished it. No distortion of lower symmetry was looked for, except any that an order of spins or orbitals brings, so the crystal may be unstable against one.", "The values with spin–orbit coupling rest on a further run, with no atom moved. All the others leave it out.", "The hull is built from a list of measured and predicted phases of these elements, in the same method. Most of those were relaxed by a learned potential and then loosely by DFT, which in a few left the potential's cell as it was.", "A label such as Se1 counts that element's sites, in the structure's order.", "The formation energy is relative to bcc Cs, grey Sn and trigonal Se.", "Our list of phases has no other structure of this formula, so none was compared.", "The gap in r²SCAN+rVV10 is typically 20 to 30% too narrow, by our tests."], "structure": {"cell": {"a": 11.655, "b": 8.73, "c": 12.41, "beta": 108.83}, "sites": [["Cs", "8f", 0.2335, 0.1741, 0.3235], ["Sn", "8f", 0.0973, 0.3516, 0.9433], ["Se", "4e", 0, 0.7991, 0.25], ["Se", "8f", 0.0084, 0.3682, 0.1104], ["Se", "8f", 0.1854, 0.0651, 0.0317]], "relaxed_in": "r²SCAN+rVV10", "before_relaxation": {"source": "a guess, made by putting other elements into another crystal's structure, and relaxing or resizing it with learned potentials", "space_group": "C2/c", "cell": {"a": 11.818, "b": 8.811, "c": 12.462, "beta": 108.74}, "sites": [["Cs", "8f", 0.2319, 0.1728, 0.32], ["Sn", "8f", 0.0974, 0.3541, 0.944], ["Se", "4e", 0, 0.7933, 0.25], ["Se", "8f", 0.0043, 0.3646, 0.1064], ["Se", "8f", 0.1875, 0.0662, 0.0295]]}}, "values": {"formation_energy_eV_per_atom": -0.895, "energy_above_hull_meV_per_atom": 0, "cohesive_energy_eV_per_atom": 3.34, "band_gap_eV": 1.28, "gap_is_direct": false, "least_direct_gap_eV": 1.42, "density_g_per_cm3": 4.99, "volume_Å3_per_atom": 33.2, "magnetic_order": "none", "formation_energy_with_spin_orbit_eV_per_atom": -0.893, "band_gap_with_spin_orbit_eV": 1.27, "least_direct_gap_with_spin_orbit_eV": 1.38, "dimensions_of_bonding": 3, "is_polar": false, "nearest_neighbours_Å": {"Sn–Se": 2.56, "Cs–Se": 3.5}, "neighbours": {"Cs": "9 Se at 3.50 to 4.17 Å and 2 Sn at 4.02 and 4.06 Å", "Sn": "5 Se at 2.56 to 2.79 Å [SnSe₅ trigonal bipyramid]", "Se1": "2 Sn at 2.65 Å (120° apart) and 4 Cs (2 at 3.67 and 2 at 4.17 Å)", "Se2": "2 Sn at 2.60 and 2.72 Å (97° apart) and 4 Cs at 3.50 to 3.96 Å", "Se3": "2 Sn at 2.56 and 2.79 Å (91° apart) and 3 Cs (1 at 3.50, 1 at 3.61 and 1 at 3.83 Å)"}, "shortest_distances_of_other_pairs_Å": {"Sn–Sn": 3.82}, "lowest_mixture_of_other_formulas": [{"formula": "Cs2SnSe3", "space_group": "C2/m", "share_of_atoms": 0.667, "formation_energy_eV_per_atom": -1.111, "structure_is_from": "the Materials Project"}, {"formula": "SnSe2", "space_group": "P-3m1", "share_of_atoms": 0.333, "formation_energy_eV_per_atom": -0.443, "structure_is_from": "the Materials Project"}], "energy_above_that_mixture_meV_per_atom": -6}, "notes_on_the_results": {"notes": ["Through its 5 Se, Sn shares edges with 2 Sn, and a corner with 1 Sn (Sn–Se–Sn 120°). That count leaves out Cs.", "The relaxed crystal is itself among the listed phases, one built by analogy with a form of Rb₂Sn₂Se₅.", "No moments survive from a start with parallel spins.", "The band gap is indirect, from a point near k = (0, 0.67, 0) to Γ. The least direct gap lies at Γ. Here k is in the reciprocal axes of the conventional cell."], "on_the_method": {"known_error": "On compounds with a large volume per atom in our tests, it missed measured formation enthalpies by 0.06 eV per atom and volumes by 1.7% on average. Its competing phases and elements may have used any of our builds. Put on one zero, their energies agreed within 0.13 meV per atom in nine of ten, but about one magnetic run in fifty ended in another state."}}, "run_times": {"relaxation_and_ground_state": ["The learned potential PET-MAD, first guess at the structure, which DFT may not use (18 atoms): 14 s on 4 vCPUs (Intel Xeon).", "r²SCAN+rVV10 single point, 2 runs (18 atoms): 12 s (75 k-points) and 14 s (18 k-points, spin-polarised) on 16 vCPUs (Intel Xeon).", "r²SCAN+rVV10 single point (18 atoms, 15 k-points): 27 s on 4 vCPUs (Intel Xeon).", "r²SCAN+rVV10 relaxation (18 atoms, 18 k-points, 6 steps): 11 s on 16 vCPUs (AMD EPYC).", "r²SCAN+rVV10 single point with band energies, 2 runs (18 atoms, 18 k-points): 17 s (bands at 52 k-points) and 23 s (bands at 15 k-points) on 16 vCPUs (Intel Xeon).", "r²SCAN+rVV10+SOC single point with band energies (18 atoms, 15 k-points, bands at 10 k-points): 54 s on 16 vCPUs (Intel Xeon).", "Together these used 38 vCPU-minutes."]}}